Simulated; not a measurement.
{"formula": "Y5Pt2Bi", "space_group": "I4/mcm", "property": "plasma frequency and Fermi velocity", "method": {"name": "r²SCAN", "program": "The DFT code and BoltzTraP2 26.3.1", "known_error": "In our tests on 28 metals, its plasma frequencies missed the measured ones by 13% in the median and were mostly too high, most of all in the magnets Fe and FeSn, at 1.7 and 2.6 times the measured."}, "notes": ["BoltzTraP2 interpolated the bands from 851 irreducible k-points. The sums over the Fermi surface are at 300 K, without spin–orbit coupling. The plasma frequency is Drude's, unscreened. All electrons are taken to have one mean free path λ, which isn't calculated. Correlations that make electrons heavier are left out."], "values": {"plasma_frequency_eV": 1.89, "rms_fermi_velocity_1e5_m_per_s": 2.16, "resistivity_times_mean_free_path_1e-16_ohm_m2": 32.6, "lowest_plasma_frequency_eV": 1.83, "highest_plasma_frequency_eV": 2.0, "resistivity_times_mean_free_path_along_best_axis_1e-16_ohm_m2": 31.1, "resistivity_times_mean_free_path_along_worst_axis_1e-16_ohm_m2": 33.3}, "structure": {"cell": {"a": 7.843, "c": 13.654}, "sites": [["Y", "4c", 0, 0, 0], ["Y", "16l", 0.1555, 0.6555, 0.1361], ["Pt", "8h", 0.3609, 0.8609, 0], ["Bi", "4a", 0, 0, 0.25]], "relaxed_in": "r²SCAN", "starting_structure": "a calculated one from the Materials Project"}, "ground_state": {"method": "r²SCAN", "program": "dft", "energy_above_hull_meV_per_atom": 8, "magnetic_order": "none"}, "notes_on_the_results": {"notes": ["The plasma frequency is 1.83 eV in the ab plane and 2.00 along c, with a root mean square of 1.89. On their own k-mesh, these sums have 0.77 states per eV and atom at the Fermi level.", "The resistivity times λ is 33.3 × 10⁻¹⁶ Ω m² in the ab plane and 31.1 along c, with a harmonic mean of 32.6."]}, "run_times": {"this_property": ["r²SCAN single point with band energies, 9 runs (16 atoms, 5×5×5 k-mesh): from 9 s (bands at 27 k-points) to 69 s (bands at 851 k-points) on 16 vCPUs (AMD EPYC), summing to 5.2 min.", "BoltzTraP2, band interpolation and Boltzmann transport, 5 runs (16 atoms, 8 bands): from 4 s (27 irreducible k-points) to 10 s (851 irreducible k-points) on 4 vCPUs (AMD EPYC), summing to 27 s.", "Together these used 86 vCPU-minutes."]}}